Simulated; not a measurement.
{"material": "amorphous Si₉₂H₈ at 2.207 g/cm³", "nominal_atomic_percent": {"H": 8.0, "Si": 92.0}, "how_its_cells_were_made": "Learned potentials (NEPs) cooled 6 melts of about 105 atoms (starting temperature 2200 to 2500 K) at 5.3 to 340 K/ps, at the stated density. Of several coolings of each, the amorphous one of lowest energy was annealed by the learned potential PET-MAD. The amorphous ones were 5 from NEP89 and 1 from the NEP fitted to PBEsol. VASP, in r²SCAN+rVV10 without spin, then relaxed each glass's atoms at 0 K. Springs hindered gas molecules from forming while it was hot. The density is an input. So fast a quench leaves far more dangling bonds than a real film has, and the composition may really crystallise or unmix.", "cell": "Number 5 of 6. One cell's values scatter about the glass's.", "atoms_in_the_cell": {"H": 8, "Si": 97}, "structure": {"method": "A learned potential's quench, last relaxed in r²SCAN+rVV10 by our DFT code.", "cubic_cell_side_angstrom": 12.715, "positions_angstrom": {"H": [[5.82, 10.17, 10.23], [7.29, 11.5, 5.08], [4.54, 10.31, 3.18], [5.69, 0.91, 6.93], [6.44, 11.66, 1.95], [11.09, 2.56, 10.56], [5.41, 0.81, 4.55], [6.45, 9.0, 3.83]], "Si": [[9.82, 0.4, 6.07], [12.1, 8.27, 12.06], [6.43, 4.04, 2.02], [0.82, 0.69, 6.89], [9.17, 2.41, 7.03], [6.59, 8.9, 7.13], [0.68, 3.09, 0.63], [9.28, 7.63, 4.62], [6.19, 8.85, 10.85], [8.2, 3.79, 5.28], [4.35, 8.58, 7.62], [4.05, 2.61, 9.14], [2.94, 11.4, 0.71], [2.44, 3.2, 11.87], [10.37, 10.85, 2.99], [6.4, 1.7, 12.21], [11.68, 0.14, 9.53], [2.55, 10.1, 7.64], [1.8, 7.75, 4.67], [5.4, 8.95, 0.36], [12.35, 8.18, 1.72], [8.68, 1.44, 2.18], [1.3, 9.79, 5.64], [3.63, 7.05, 6.01], [11.2, 6.18, 11.34], [1.5, 11.28, 3.86], [0.67, 11.8, 0.39], [8.62, 3.71, 2.87], [11.13, 3.54, 7.78], [2.77, 12.4, 7.72], [9.41, 5.73, 5.92], [5.59, 6.28, 5.14], [11.87, 8.87, 8.54], [6.28, 7.1, 1.44], [6.54, 12.16, 11.61], [12.66, 6.71, 8.12], [7.85, 12.34, 9.68], [5.1, 5.73, 2.96], [7.0, 8.14, 4.93], [9.03, 9.94, 1.19], [4.18, 1.74, 11.35], [10.81, 5.53, 9.04], [3.0, 9.09, 0.55], [8.61, 7.59, 1.29], [8.85, 6.51, 8.08], [9.91, 12.23, 11.0], [10.02, 0.34, 3.75], [1.72, 8.43, 11.35], [1.83, 5.51, 8.95], [6.86, 10.8, 0.8], [12.0, 1.43, 3.33], [11.62, 12.15, 7.26], [3.65, 11.48, 2.91], [0.03, 2.09, 8.62], [7.71, 2.0, 8.88], [8.04, 2.98, 11.01], [9.47, 8.73, 8.63], [12.1, 3.73, 3.69], [3.04, 6.59, 10.65], [3.57, 5.17, 12.45], [7.42, 5.18, 11.1], [12.35, 1.05, 1.05], [9.0, 6.67, 11.89], [0.68, 11.83, 10.73], [5.89, 5.23, 0.07], [4.98, 7.35, 9.51], [11.54, 4.67, 5.76], [4.22, 12.01, 11.58], [1.55, 3.85, 2.68], [10.41, 7.08, 2.65], [8.56, 8.63, 10.76], [3.77, 3.19, 5.76], [10.23, 2.84, 11.76], [2.73, 12.69, 10.02], [5.94, 4.11, 5.96], [7.99, 10.5, 8.09], [6.33, 1.7, 1.84], [10.04, 9.77, 5.08], [8.46, 11.26, 5.99], [6.73, 5.81, 9.0], [4.28, 1.36, 7.18], [1.89, 7.71, 2.27], [4.65, 0.85, 3.26], [12.57, 10.5, 2.22], [6.02, 3.69, 8.3], [1.13, 0.78, 4.57], [2.6, 5.08, 6.76], [11.88, 9.98, 6.49], [10.11, 0.9, 0.27], [2.83, 2.26, 3.83], [1.1, 9.84, 9.56], [10.61, 4.82, 2.29], [10.19, 9.95, 11.83], [0.63, 6.09, 5.93], [2.92, 5.64, 1.98], [1.81, 3.3, 9.62], [11.49, 4.44, 0.15]]}}, "density": {"method": "It's an input.", "g_per_cm3": 2.21}, "pressure": {"method": "The static pressure at that density, in r²SCAN+rVV10 by our DFT code.", "known_error": "It was within 1.5 GPa of VASP's in 19 films. It depends on the quench, and isn't a prediction of a deposited film's stress.", "gpa": 0.3}, "thermal_conductivity": {"method": "Calculated by the harmonic theory of Allen and Feldman, in r²SCAN+rVV10 without spin, by our plane-wave PAW DFT code. That relaxed the cell's atoms again at its volume, to 0.003 eV/Å, and found its force constants by perturbation theory, at 500 eV and the k-point (¼, ¼, ¼). They were interpolated to 4×4×4 wavevectors. The long-ranged forces of the Born charges are left out in this cell, where the filled and empty levels at that k-point, which may be a defect's, lie within 0.5 eV, and the levels there are smeared by 0.05 eV. A mode's diffusivity sums its couplings to the others by the heat flux, and we gave that sum's delta function a Gaussian's standard deviation of 1.1 meV, which is four spacings of the lower half of the modes. The modes have Bose–Einstein statistics, and the structure is frozen at every temperature. Anharmonicity, the long free paths of sound waves, any electrons' heat and a film's interfaces are left out.", "known_error": "It failed its check, and can read far too low. For 17 films of silicon nitride, silicon and carbon at room temperature, it gave a median 0.7 of the measured value, and 0.4 to 1.0 for eight in ten. It told them apart no better than one constant does. Hydrogenated silicon came out at a third of the measured value, and a bulk diamond-like carbon at under a tenth. Three carbon films read 0.8 to 1.5 at room temperature, and 0.4 to 0.9 at 100 K.", "cautions": ["Some of these results are doubtful; see the notes after them."], "at_300_k_w_per_m_k": 0.761, "along_x_y_and_z_at_300_k_w_per_m_k": [0.808, 0.71, 0.764], "by_temperature_w_per_m_k": {"100 K": 0.453, "150 K": 0.598, "200 K": 0.681, "250 K": 0.73, "300 K": 0.761, "400 K": 0.795, "500 K": 0.812, "600 K": 0.822}, "notes_on_the_results": {"cautions": ["In this cell, halving or doubling the Gaussian changes the value at 300 K by 11%.", "In this cell, halving or doubling the Gaussian changes the value at 100 K by 16%."]}}, "run_times": ["r²SCAN+rVV10 relaxation, perturbation theory and Allen–Feldman sums in our DFT code (105 atoms): 1,607 s on 16 vCPUs (AMD EPYC)."]}